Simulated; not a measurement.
{"formula": "ScTiSbO6", "space_group": "P-31c", "property": "point defect", "of": {"defect": "F on O's site"}, "method": {"name": "HSE06 supercell at one k-point, with the atoms held where r²SCAN left them after a search in PBEsol, and corrected for its size", "program": "VASP 6.6.1, with our DFT code for the band gap and the permittivities, and pydefect 0.10.1 for the correction"}, "notes": ["Charges from +1 to −1 were calculated, in a supercell of 72 atoms whose images lie 10.2 Å apart. There, at one mean-value k-point, away from Γ, VASP relaxed eleven defect structures with PBEsol, and then, with r²SCAN, the best at each charge that the defect held. A relaxation stops, often at its first step in the second functional, once it is predicted to gain under 4 meV more in the first or 8 meV in the second, and that gain is counted. One that runs out of steps may have up to 50 meV left. The size correction (after Kumagai and Oba) uses a static permittivity of 27 to 28 by axis.", "VASP then ran HSE06 on four of the defect's structures and on the perfect cell, with the atoms held. Those are the states that were stable in r²SCAN or might become so, and the hybrid hasn't tested any other charge. The valence-band top is the perfect cell's highest level, moved by r²SCAN's step from its k-point to the true top, and the gap of 4.4 eV is HSE06's by our DFT code. These values leave out spin–orbit coupling, which hardly changes the ground state's gap.", "Only the nearest neighbours are listed, so longer bonds may be left out.", "The remaining notes are on the crystal's structure and ground state.", "In a wide-gap oxide of Ti, V, Nb, Ta, Mo or W, the gap in r²SCAN is typically 0 to 15% below the measured edge of absorption, by our tests."], "caution": "Some of these results are doubtful; see the notes after them.", "values": {"host_band_gap_eV": 4.44, "stable_charges": [1, 0, -1], "transition_levels": [{"charges": "+1/0", "above_valence_band_eV": 3.76, "below_conduction_band_eV": 0.67}, {"charges": "0/-1", "above_valence_band_eV": 3.77, "below_conduction_band_eV": 0.66}]}, "structure": {"cell": {"a": 5.103, "c": 9.12}, "sites": [["Sc", "2b", 0, 0, 0], ["Ti", "2c", "1/3", "2/3", 0.25], ["Sb", "2d", "2/3", "1/3", 0.25], ["O", "12i", 0.0025, 0.3497, 0.1334]], "relaxed_in": "r²SCAN", "starting_structure": "a calculated one from the Alexandria database"}, "ground_state": {"method": "r²SCAN", "program": "our DFT code", "energy_above_hull_meV_per_atom": 58, "magnetic_order": "none"}, "notes_on_the_results": {"notes": ["As the Fermi level rises through the gap, the defect's charge goes from +1 to 0, then −1. (+1/0) lies 3.76 eV above the valence-band top and 0.67 eV below the conduction-band bottom. (0/−1) lies 3.77 eV above the valence-band top and 0.66 eV below the conduction-band bottom.", "Counting from the valence-band top, the study from r²SCAN's energies, in the same gap, has (+1/0) at 3.62 eV; (0/−1) at 3.80 eV. That study's energy at a charge of 0 isn't plain r²SCAN's, whose self-interaction tends to spread a carrier. The trapped electron's energy is taken from its orbital, as calculated in the same structure without that carrier.", "At a charge of +1, it has 1 Sb at 2.08 Å, 1 Ti at 2.20 Å and 1 Sc at 2.29 Å, where O had 1 Ti at 1.97 Å, 1 Sb at 1.98 Å and 1 Sc at 2.15 Å. At a charge of 0, with one unpaired electron and 86% of the atoms' spin on one Ti, it has 1 Sb at 2.10 Å, 1 Ti at 2.17 Å and 1 Sc at 2.24 Å, where O had 1 Ti at 1.97 Å, 1 Sb at 1.98 Å and 1 Sc at 2.15 Å. At a charge of −1, it has 1 Sc at 2.06 Å, 1 Ti at 2.11 Å and 1 Sb at 2.45 Å, where O had 1 Ti at 1.97 Å, 1 Sb at 1.98 Å and 1 Sc at 2.15 Å, and lies 0.5 Å off the site.", "With self-interaction taken out, the study in r²SCAN traps an electron 0.81 eV from the conduction-band bottom, at a charge of 0. Methods can differ by half an eV or more on such a carrier, even on one structure.", "The charge 0 is stable by only 0.01 eV, which is within this method's error, so it may not be stable at all. In such a compound of Ti, HSE06's gap may be too wide as well as too narrow, and the levels' depths err with it."], "on_the_method": {"known_error": "Twenty donors' levels were 0.13 eV from measured ones on average, but the eight deeper than 0.1 eV were 0.3 off and the worst 1.2."}}, "run_times": {"this_property": ["Our DFT code, r²SCAN single point (18 atoms, 48 k-points): 11 s on 4 vCPUs (Intel Xeon).", "Our DFT code, HSE06 single point with band energies (18 atoms, 32 k-points, bands at 1 k-point): 31 s on 16 vCPUs (Intel Xeon).", "Our DFT code, r²SCAN single point with band energies (18 atoms, 144 k-points, bands at 4 k-points): 23 s on 4 vCPUs (Intel Xeon).", "Our DFT code, r²SCAN DFPT Γ-point phonons, permittivity and Born charges with their ground state (18 atoms, 48 k-points, further k-points of its own for the field's response): 26 s on 16 vCPUs (AMD EPYC).", "pydefect, finite-size charge corrections, 15 runs: 2 to 3 s each on 4 vCPUs (AMD EPYC), summing to 31 s.", "Its runs, timed or not, include those on the perfect crystal, and the semilocal search for the defect's structures."]}}